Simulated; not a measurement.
{"formula": "Zr2MnGa2", "space_group": "P4/mbm", "property": "plasma frequency and Fermi velocity", "method": {"name": "r²SCAN", "program": "The DFT code and BoltzTraP2 26.3.1", "known_error": "In our tests on 28 metals, its plasma frequencies missed the measured ones by 13% in the median and were mostly too high, most of all in the magnets Fe and FeSn, at 1.7 and 2.6 times the measured."}, "notes": ["BoltzTraP2 interpolated the bands from 1785 irreducible k-points. The sums over the Fermi surface are at 300 K, without spin–orbit coupling, averaged over magnetic domains. The plasma frequency is Drude's, unscreened. All electrons are taken to have one mean free path λ, which isn't calculated. Correlations that make electrons heavier are left out.", "These are the figures of the magnetic order that is given, and can change much with that order.", "The remaining notes are on the crystal's structure and ground state.", "r²SCAN can give a metal moments that are too large, or that the real one lacks, and can choose the wrong order."], "caution": "The crystal's structure or ground state is in some doubt; see the notes after the results.", "structure": {"cell": {"a": 6.775, "c": 4.013}, "sites": [["Zr", "4g", 0.1725, 0.6725, 0], ["Mn", "2b", 0, 0, 0.5], ["Ga", "4h", 0.3688, 0.8688, 0.5]], "relaxed_in": "r²SCAN", "starting_structure": "a calculated one from the Alexandria database"}, "values": {"plasma_frequency_eV": 1.84, "rms_fermi_velocity_1e5_m_per_s": 1.67, "resistivity_times_mean_free_path_1e-16_ohm_m2": 26.9, "lowest_plasma_frequency_eV": 1.75, "highest_plasma_frequency_eV": 2.01, "resistivity_times_mean_free_path_along_best_axis_1e-16_ohm_m2": 23.2, "resistivity_times_mean_free_path_along_worst_axis_1e-16_ohm_m2": 29.2}, "ground_state": {"method": "r²SCAN", "program": "dft", "energy_above_hull_meV_per_atom": 36, "magnetic_order": "antiferromagnetic", "kind_of_order_is_decided_in_this_method": false}, "notes_on_the_results": {"notes": ["The plasma frequency is 1.75 eV in the ab plane and 2.01 along c, with a root mean square of 1.84. On their own k-mesh, these sums have 0.85 states per eV and atom at the Fermi level.", "The resistivity times λ is 29.2 × 10⁻¹⁶ Ω m² in the ab plane and 23.2 along c, with a harmonic mean of 26.9.", "The remaining notes are on the crystal's structure and ground state.", "The magnetic order is undecided, since the lowest states are too close to rank with confidence.", "In its magnetic order, a distortion strains the crystal by up to 0.4%, which is averaged out in the structure that is given."]}, "run_times": {"this_property": ["r²SCAN single point with band energies, 13 runs (20 atoms, 256 k-points, spin-polarised): from 42 s (bands at 48 k-points) to 3.9 min (bands at 447 k-points) on 16 vCPUs, summing to 22 min.", "BoltzTraP2, band interpolation and Boltzmann transport, 5 runs (20 atoms): from 7 s (24 bands, 48 irreducible k-points) to 42 s (24 bands, 1,785 irreducible k-points) on 4 vCPUs (AMD EPYC), summing to 79 s.", "Together these used 6.0 vCPU-hours."]}}